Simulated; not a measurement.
{"formula": "Fe6GaSi", "space_group": "P4/mmm", "property": "vacancy", "of": {"defect": "Ga vacancy", "ends_as": "Fe on Ga's site, 4.5 Å from a vacancy of Fe", "charge": 0}, "method": {"name": "r²SCAN supercell, relaxed in a fixed cell", "program": "dft", "known_error": "In 25 pure metals the vacancy's energy was 0.3 eV from the measured one on average and up to 1.1 eV off; no alloy or metallic compound was checked, and of magnetic compounds only two oxides, whose O vacancies were 0.3 and 0.9 eV too high."}, "notes": ["It is in a ferromagnetic supercell of 64 atoms that repeats every 9.9 Å.", "In the compound the chemical potential of Ga is at most its element's, and wherever it is lower, the vacancy costs less by as much.", "The remaining notes are on the crystal's structure and ground state.", "r²SCAN puts the magnetic metals Cr, Fe and Co too low in energy beside many of their compounds, so one that has been made can seem unstable, most of all where that element is among its competing phases.", "r²SCAN can give a metal moments that are too large, or that the real one lacks, and can choose the wrong order."], "caution": "The crystal's structure or ground state is in some doubt; see the notes after the results.", "values": {"formation_energy_with_its_atom_put_in_its_element_eV": 1.27, "the_same_with_no_atom_moved_eV": 3.06, "element_as": "α-Ga (space group Cmce)", "change_of_net_moment_muB": 1.3}, "structure": {"cell": {"a": 4.197, "c": 5.332}, "sites": [["Fe", "1a", 0, 0, 0], ["Fe", "1d", 0.5, 0.5, 0.5], ["Fe", "4i", 0, 0.5, 0.2402], ["Ga", "1b", 0, 0, 0.5], ["Si", "1c", 0.5, 0.5, 0]], "relaxed_in": "r²SCAN", "starting_structure": "a calculated one from the Open Quantum Materials Database"}, "ground_state": {"method": "r²SCAN", "program": "dft", "energy_above_hull_meV_per_atom": 35, "magnetic_order": "ferromagnetic"}, "notes_on_the_results": {"notes": ["Relaxing moves the nearest atoms: 14 Fe by between 0.08 Å inwards and 0.10 Å outwards. One Fe atom moves into the empty site and leaves its own, so the defect is an antisite, 4.5 Å from a vacancy of Fe. The distances that shorten by 0.4 Å or more, to under 3.6 Å, are 1 Fe–Fe from 4.92 to 2.44 Å, 2 Fe–Fe from 6.10 to 2.46 Å, 2 Fe–Fe from 3.92 to 2.47 Å, 1 Fe–Fe from 6.79 to 2.51 Å, 1 Fe–Fe from 5.33 to 2.51 Å, 1 Fe–Fe from 6.94 to 2.70 Å and 4 more, which may include new bonds.", "A learned potential (PET-OMat) gave DFT its first guess, and found no other low minimum by pushing the atoms around this vacancy. The potential also relaxed nearby atoms of other elements into the empty site. Only its lowest result was a further starting structure for DFT, with one Fe moved in from 4.5 Å away, though the nearest Fe lies at 2.5 Å. That led to the lowest form. A form with the site still empty could persist behind a barrier, which wasn't calculated. Such a search can miss a still lower form. Also relaxed: the same site from its first guess, 1.14 eV higher (its largest move is Fe's 0.16 Å).", "The remaining notes are on the crystal's structure and ground state.", "Another structure of this formula, one built by analogy with a form of Ni₆GaSi, in space group P4/mmm too but with its atoms arranged differently, lies 33 meV per atom below the crystal."]}, "run_times": {"this_property": ["The learned potential PET-OMat, relaxations of a supercell with a vacancy (63 atoms, 1 defect position): 39 s on 16 vCPUs (AMD EPYC).", "r²SCAN relaxation in a fixed cell (63 atoms, 3×3×3 k-mesh, spin-polarised, 5 steps): 71 s on 16 vCPUs (AMD EPYC).", "r²SCAN single point, 3 runs (spin-polarised): from 13 s (8 atoms, 1,536 k-points) to 2.5 min (63 atoms, 192 k-points) on 16 vCPUs (AMD EPYC), summing to 3.4 min.", "r²SCAN single point (8 atoms, 216 k-points, spin-polarised): 11 s on 4 vCPUs (AMD EPYC).", "r²SCAN relaxation in a fixed cell, 2 runs (3×3×3 k-mesh, spin-polarised): 6.7 min (64 atoms, 5 steps) and 6.8 min (63 atoms, 6 steps) on 16 vCPUs (Intel Xeon).", "r²SCAN single point (63 atoms, 3×3×3 k-mesh, spin-polarised): 2.5 min on 16 vCPUs (Intel Xeon).", "r²SCAN single point (63 atoms, 192 k-points, spin-polarised): 4.5 min on 32 vCPUs (Intel Xeon).", "r²SCAN single point (63 atoms, 3×3×3 k-mesh, spin-polarised): 12 min on 4 vCPUs (Intel Xeon).", "Together these used 8.9 vCPU-hours.", "Its runs, timed or not, include those on the perfect crystal, but not any shared ones behind its element's energy.", "Besides those, the learned potential PET-OMat, relaxations with an atom of another element moved into the empty site: 3 min on 16 vCPUs (Intel Xeon), for 64 vacancies at once."]}}